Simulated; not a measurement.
{"formula": "V3Ru2", "space_group": "P4/mmm", "property": "phonon-limited electrical resistivity", "method": {"name": "An attempt at harmonic phonons and their coupling to each spin's electrons by linear response in PBEsol, without spin–orbit coupling", "program": "dft", "known_error": "It leaves out magnons and disorder of the spins, and in our tests it gave 0.24 to 0.79 times the measured resistivities of seven magnets that are ordered at 300 K, and Fe's current a polarisation of 21%, against 77% measured in a film (arXiv:2412.20531)."}, "notes": ["It's in PBEsol since we don't run r²SCAN's linear response on magnets.", "The remaining notes are on the crystal's structure and ground state.", "r²SCAN can give a metal moments that are too large, or that the real one lacks, and can choose the wrong order."], "values": {"resistivity_300K_microohm_cm": null}, "structure": {"cell": {"a": 2.975, "c": 15.033}, "sites": [["V", "1a", 0, 0, 0], ["V", "1d", 0.5, 0.5, 0.5], ["V", "2g", 0, 0, 0.2019], ["V", "2g", 0, 0, 0.4038], ["Ru", "2h", 0.5, 0.5, 0.0996], ["Ru", "2h", 0.5, 0.5, 0.3014]], "relaxed_in": "r²SCAN", "starting_structure": "a calculated one, made by putting other elements into a structure from the Materials Project or the Crystallography Open Database and relaxing it with the learned potential PET-OMat"}, "ground_state": {"method": "r²SCAN", "program": "dft", "energy_above_hull_meV_per_atom": 39, "magnetic_order": "antiferromagnetic"}, "notes_on_the_results": {"notes": ["No value is given. PBEsol loses its moments, so the response would be of another state than the ground state's. Either state may be the real one."]}, "run_times": {"this_property": ["PBEsol single point, 2 runs (20 atoms): 26 s (64 k-points, spin-polarised) and 37 s (324 k-points) on 4 vCPUs (Intel Xeon).", "PBEsol single point (20 atoms, 324 k-points, spin-polarised): 42 s on 16 vCPUs (Intel Xeon).", "PBEsol relaxation (20 atoms, 162 k-points, 6 steps): 22 s on 16 vCPUs (Intel Xeon).", "Together these used 21 vCPU-minutes."]}}